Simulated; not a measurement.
{"formula": "ScRhCuAl", "space_group": "F-43m", "property": "plasma frequency and Fermi velocity", "method": {"name": "r²SCAN", "program": "The DFT code and BoltzTraP2 26.3.1", "known_error": "In our tests on 28 metals, its plasma frequencies missed the measured ones by 13% in the median and were mostly too high, most of all in the magnets Fe and FeSn, at 1.7 and 2.6 times the measured."}, "notes": ["BoltzTraP2 interpolated the bands from 120 irreducible k-points. The sums over the Fermi surface are at 300 K, without spin–orbit coupling. The plasma frequency is Drude's, unscreened. All electrons are taken to have one mean free path λ, which isn't calculated. Correlations that make electrons heavier are left out."], "values": {"plasma_frequency_eV": 5.58, "rms_fermi_velocity_1e5_m_per_s": 5.8, "resistivity_times_mean_free_path_1e-16_ohm_m2": 9.43}, "structure": {"cell": {"a": 6.195}, "sites": [["Sc", "4a", 0, 0, 0], ["Rh", "4c", 0.25, 0.25, 0.25], ["Cu", "4d", 0.75, 0.75, 0.75], ["Al", "4b", 0.5, 0.5, 0.5]], "relaxed_in": "r²SCAN", "starting_structure": "a calculated one from the Open Quantum Materials Database"}, "ground_state": {"method": "r²SCAN", "program": "dft", "energy_above_hull_meV_per_atom": 83, "magnetic_order": "none"}, "notes_on_the_results": {"notes": ["On their own k-mesh, these sums have 0.53 states per eV and atom at the Fermi level."]}, "run_times": {"this_property": ["r²SCAN single point with band energies, 3 runs (4 atoms, 9×9×9 k-mesh): from 7 s (bands at 120 k-points) to 15 s (bands at 320 k-points) on 4 vCPUs, summing to 30 s.", "BoltzTraP2, band interpolation and Boltzmann transport, 2 runs (4 atoms, 3 bands): 12 s (56 irreducible k-points) and 12 s (120 irreducible k-points) on 4 vCPUs (AMD EPYC).", "Together these used 3.6 vCPU-minutes."]}}